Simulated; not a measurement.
{"film": "amorphous In–Ga oxide (In:Ga = 1:2)", "defect": "one H in an oxygen vacancy", "method": "Plane-wave PAW DFT in VASP 6.6.1, with the potentials In_d, Ga_d_GW, Zn, O and H, at 450 eV, in a periodic amorphous cell of about 72 metal atoms, made self-consistent at the one k-point (¼, ¼, ¼). Each run begins with a rough one in PBEsol, which in a charged cell gives a BRMIX warning, as it starts from neutral atoms. Every run is a single point at a structure that r²SCAN relaxed in our DFT code, in a cell that a learned potential had quenched. A defect's structure is a minimum from a search about one site. It needn't be the lowest there, nor its charge the stable one. The cell has one defect for about 100 O, and a uniform background cancels any charge. Its O are matched to the perfect film's by the least movement, which also names any vacant site, and a distance from the defect is from the nearest of that site and its H. r²SCAN and LAK are meta-GGAs, and HSE06 is a screened hybrid. A hyperfine coupling, as ESR or ENDOR sees it, is between the cell's one unpaired electron and a nucleus, with the atoms at rest, scalar relativity and no spin–orbit coupling. It has an isotropic (Fermi contact) part and a dipolar one, and its principal values include both. The core's polarisation is included for O, and left out for the metals. The nuclear g-factors are 5.586 for ¹H, −0.758 for ¹⁷O, 1.231 for ¹¹⁵In, 1.344 for ⁶⁹Ga and 0.350 for ⁶⁷Zn, from PySCF's table. An atom's spin is that within its own sphere, so the atoms' spins add up to less than one, and H's small sphere holds only about 37% of a neutral H atom's. The spread is the share of the atoms over which the spin lies, by the participation ratio of their spins' sizes. The pattern's standard deviation is that in field of all the ESR lines together, resolved splittings included, from the couplings of all the cell's In, Ga and H, taken as those isotopes, over all directions, at a g of 2 and in a much greater field. It isn't one line's width, and where one nucleus gives most of it, ESR may see separate lines. In, Ga and Zn count as bonded to O within 2.65, 2.35 and 2.5 Å, and to H within 2.45, 2.2 and 2.25, and H to O within 1.3.", "film's_making": "The film is modelled by 8 cubic, periodic and stoichiometric cells of 180 atoms, with no surface and no hydrogen of their own. A learned potential cooled each from a melt, at 10 K/ps from 1,900 to 700 K, at no pressure. r²SCAN relaxed the cells to zero pressure, though a cube keeps a shear stress of about 1 GPa, and aged them: it put a vacancy (neutral, and +2) or a proton at each O, or a hydride beside each metal atom, relaxed, undid that and relaxed again, and kept any form that was over 0.04 eV lower with no O–O or metal–metal bond. A wider search can still find lower ones. A sputtered or ALD film isn't made so, and its structure may differ.", "known_errors": "Such a form is almost never the stable one, and many sites have none. Of about 2,100, 99% lay over the mean of the two neighbouring charges in HSE06, and a neutral H atom by 1.7 to 3.2 eV. In eight small radicals in r²SCAN, each element's largest principal values were on average within 3% of those of PySCF with all electrons. In another, whose spin lies in a p orbital of O, r²SCAN's isotropic part there was 50% too large, and HSE06's 4%. At a Zn with spin in its d shell, the core's term that is left out can exceed the isotropic coupling. In six defects' cells in r²SCAN, four k-points moved the largest isotropic coupling by at most 3%, though in three the gap closed, so a larger cell, which wasn't tried, might not hold the electron so. LAK's and HSE06's values are at r²SCAN's structure, and would differ at their own. No second code has repeated a film.", "lab_check": "Against the largest principal values at ten nuclei, of interstitial Zn in ZnSe, H in CaF₂, muonium in MgO and the radicals ZnH, GaO and InO, HSE06's median miss was 5%, with eight within 30%, which passes our bars of 15% and three quarters. r²SCAN's was 5%, and LAK's 6%. But the only Ga and In among them, in GaO and InO, were 46 and 68% too small in HSE06, 30 and 44% in r²SCAN, and 10 and 12% in LAK. We found no measured coupling of a vacancy, or in a film.", "series": "Hyperfine couplings: single H atoms in oxygen vacancies in amorphous In–Ga oxide (In:Ga = 1:2)", "cell": {"name": "cell 3, site 121", "atoms_with_no_defect": "In24 Ga48 O108", "side_Å": 12.97, "film's_density_g/cm³": 5.82}, "charge": "0", "hydrogen_is": "H on metal", "metals_about_the_vacant_site_in_the_perfect_film": "InGa2", "atoms_within_4_Å_of_the_defect_or_described_below,_by_their_numbers_in_this_cell,_xyz_in_Å": "the vacant site: 0.72 -0.09 -0.07; H 179: 0.00 0.00 0.00; Ga 48: 0.65 -0.31 1.52; Ga 50: 0.24 0.54 -1.60; O 114: 2.15 0.85 -1.04; O 94: 1.94 -1.64 0.57; O 123: -1.23 -0.24 2.13; O 112: 1.71 1.25 1.76; O 137: -0.67 -0.97 -2.23; O 135: -0.90 2.33 0.69; Ga 51: -2.11 -1.50 0.58; O 166: -0.57 -2.58 0.95; O 91: -2.85 0.09 0.01; In 18: 3.28 -1.11 -1.01; O 84: -1.27 1.53 -2.16; Ga 34: 0.96 -3.17 -0.06; Ga 28: -2.42 1.31 1.45; In 16: 2.70 2.55 0.41; O 170: 1.63 -0.87 3.07; O 164: 1.11 0.81 -3.30; Ga 44: 2.54 1.87 -2.68; Ga 29: -2.06 0.01 -3.15; O 144: 2.69 -1.61 -2.91; In 13: -1.90 3.12 -1.00; O 87: -2.72 -2.73 -0.70; O 174: -0.24 -3.65 -1.52; O 157: 4.63 -0.62 0.54; In 2: 3.56 -1.85 2.12; Ga 33: 5.20 1.13 0.49; In 9: -4.61 0.94 -1.13; In 0: 3.48 4.98 -2.46; O 140: 3.44 3.09 -1.51", "about_this_form": ["A wider search in r²SCAN has since found a lower form at this site and charge."], "electrons": "one more than O²⁻, OH⁻, H⁻ and H₂ need", "energy_over_the_mean_of_the_two_neighbouring_charges'_forms_in_HSE06_in_dft,_which_is_positive_if_this_form_is_never_the_stable_one_eV": 1.17, "spin's_spread": {"r²SCAN": 0.042, "LAK": 0.041, "HSE06": 0.039}, "atom_with_the_most_spin_in_its_sphere": {"r²SCAN": "Ga 33", "LAK": "Ga 33", "HSE06": "Ga 33"}, "nuclei,_which_are_any_H_and_the_atoms_with_the_most_spin_or_contact_density": [{"nucleus": "¹H of atom 179", "neighbours_(and_how_many_O_each_metal_has)": "Ga at 1.68 Å (4 O), Ga at 1.70 Å (4 O); nearest O at 2.47 and 2.52 Å", "spin_in_s,_p_and_d": {"r²SCAN": "0.002 0.000 0.000", "LAK": "0.002 0.000 0.000", "HSE06": "0.002 0.000 0.000"}, "isotropic_coupling_MHz": {"r²SCAN": 9.0, "LAK": 7.3, "HSE06": 7.1}, "principal_values_MHz": {"r²SCAN": [8.3, 8.4, 10.4], "LAK": [6.5, 6.7, 8.7], "HSE06": [6.4, 6.5, 8.6]}}, {"nucleus": "⁶⁹Ga of atom 33", "neighbours": "O at 1.78, 1.84 and 1.85 Å; nearest metal In at 2.88 Å", "from_the_defect_Å": 4.68, "in_the_perfect_film": "O at 1.78, 1.84, 1.84 and 1.84 Å; nearest metal In at 3.07 Å", "moved_from_there_Å": 0.44, "spin_in_s,_p_and_d": {"r²SCAN": "0.082 0.118 0.011", "LAK": "0.086 0.120 0.010", "HSE06": "0.084 0.121 0.013"}, "isotropic_coupling_MHz": {"r²SCAN": 1564, "LAK": 1634, "HSE06": 1565}, "principal_values_MHz": {"r²SCAN": [1486, 1488, 1719], "LAK": [1551, 1552, 1800], "HSE06": [1486, 1487, 1722]}}, {"nucleus": "¹¹⁵In of atom 16", "neighbours": "O at 2.11, 2.12, 2.12 and 2.30 Å; nearest metal Ga at 2.88 Å", "from_the_defect_Å": 3.34, "in_the_perfect_film": "O at 2.07, 2.09, 2.14, 2.22, 2.26 and 2.50 Å; nearest metal In at 3.15 Å", "moved_from_there_Å": 0.56, "spin_in_s,_p_and_d": {"r²SCAN": "0.043 0.051 0.017", "LAK": "0.042 0.056 0.015", "HSE06": "0.051 0.053 0.017"}, "isotropic_coupling_MHz": {"r²SCAN": 1266, "LAK": 1169, "HSE06": 1380}, "principal_values_MHz": {"r²SCAN": [1203, 1208, 1386], "LAK": [1103, 1106, 1296], "HSE06": [1313, 1315, 1511]}}, {"nucleus": "¹⁷O of atom 140", "neighbours_(and_how_many_O_each_metal_has)": "Ga at 1.92 Å (5 O), In at 2.12 Å (6 O), In at 2.12 Å (4 O)", "from_the_defect_Å": 4.43, "in_the_perfect_film": "Ga at 1.82 Å (4 O), In at 2.14 Å (6 O), In at 2.17 Å (6 O)", "moved_from_there_Å": 0.31, "spin_in_s,_p_and_d": {"r²SCAN": "0.005 0.056 0.000", "LAK": "0.006 0.058 0.000", "HSE06": "0.006 0.055 0.000"}, "isotropic_coupling_MHz": {"r²SCAN": -47.6, "LAK": -49.3, "HSE06": -48.2}, "principal_values_MHz": {"r²SCAN": [-36.5, -36.7, -69.6], "LAK": [-38.7, -39.0, -70.4], "HSE06": [-37.1, -37.2, -70.2]}}, {"nucleus": "¹⁷O of atom 157", "neighbours_(and_how_many_O_each_metal_has)": "Ga at 1.85 Å (3 O), In at 2.11 Å (6 O), Ga at 2.14 Å (6 O), In at 2.27 Å (6 O)", "from_the_defect_Å": 3.99, "in_the_perfect_film": "Ga at 1.84 Å (4 O), Ga at 1.93 Å (6 O), In at 2.19 Å (5 O), In at 2.32 Å (5 O)", "moved_from_there_Å": 0.57, "spin_in_s,_p_and_d": {"r²SCAN": "0.004 0.055 0.000", "LAK": "0.004 0.058 0.000", "HSE06": "0.004 0.053 0.000"}, "isotropic_coupling_MHz": {"r²SCAN": -36.5, "LAK": -39.7, "HSE06": -34.7}, "principal_values_MHz": {"r²SCAN": [-25.2, -25.4, -59.0], "LAK": [-28.5, -28.8, -61.8], "HSE06": [-23.7, -24.0, -56.4]}}, {"nucleus": "¹¹⁵In of atom 9", "neighbours": "O at 2.13, 2.17, 2.18, 2.26, 2.26 and 2.38 Å; nearest metal Ga at 3.31 Å", "from_the_defect_Å": 4.84, "in_the_perfect_film": "O at 2.12, 2.13, 2.15, 2.24, 2.37 and 2.38 Å; nearest metal In at 3.25 Å", "moved_from_there_Å": 0.23, "spin_in_s,_p_and_d": {"r²SCAN": "0.003 0.002 0.001", "LAK": "0.003 0.003 0.001", "HSE06": "0.003 0.002 0.001"}, "isotropic_coupling_MHz": {"r²SCAN": 101, "LAK": 87, "HSE06": 86}, "principal_values_MHz": {"r²SCAN": [98, 98, 107], "LAK": [83, 83, 93], "HSE06": [83, 83, 92]}}, {"nucleus": "¹¹⁵In of atom 0", "neighbours": "O at 2.09, 2.12, 2.19, 2.20, 2.33 and 2.38 Å; nearest metal Ga at 3.26 Å", "from_the_defect_Å": 6.25, "in_the_perfect_film": "O at 2.08, 2.17, 2.20, 2.22, 2.25 and 2.39 Å; nearest metal Ga at 3.06 Å", "moved_from_there_Å": 0.09, "spin_in_s,_p_and_d": {"r²SCAN": "0.002 0.002 0.001", "LAK": "0.002 0.002 0.001", "HSE06": "0.002 0.002 0.001"}, "isotropic_coupling_MHz": {"r²SCAN": 62.6, "LAK": 51.5, "HSE06": 54.3}, "principal_values_MHz": {"r²SCAN": [60.1, 60.5, 67.2], "LAK": [49.1, 49.4, 56.2], "HSE06": [51.8, 52.1, 58.9]}}], "ESR_pattern's_standard_deviation_mT": {"whole": {"r²SCAN": 145.1, "LAK": 137.4, "HSE06": 155.5}, "without_the_nucleus_that_adds_most": {"r²SCAN": 64.0, "LAK": 66.4, "HSE06": 63.7}}, "run_times": ["r²SCAN single point with spin, and hyperfine couplings, in VASP (180 atoms): 2,211 s on 16 vCPUs (AMD EPYC).", "LAK single point with spin, and hyperfine couplings, in VASP (180 atoms): 2,743 s on 16 vCPUs (AMD EPYC).", "HSE06 single point with spin, and hyperfine couplings, in VASP (180 atoms): 3,648 s on 32 vCPUs (Intel Xeon)."]}